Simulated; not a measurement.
{"formula": "CO2", "space_group": "R-3c", "property": "refractive index and optical absorption", "method": {"name": "r²SCAN+rVV10 by independent particles, moved to HSE06's gap, without excitons, local fields, phonons or spin–orbit coupling", "program": "dft", "known_error": "In our tests on three crystals of molecules or rare-gas atoms the refractive index was 6 to 9% too high, partly because their relaxed cells are denser than the measured ones."}, "notes": ["The onsets rest on HSE06's gap, which is too narrow in such crystals, and leave out excitons, which lower a real edge and so take back much of that error, or reverse it. In our two tests, that gap lay 0.3 and 0.4 eV above the measured edge of absorption.", "The remaining notes are on the crystal's structure and ground state.", "In a crystal of molecules, the gap in r²SCAN+rVV10 was typically 35 to 45% narrower than by G₀W₀ in our tests."], "caution": "The crystal's structure or ground state is in some doubt; see the notes after the results.", "values": {"refractive_index_at_long_wavelengths": 1.51, "electronic_permittivity": 2.29, "refractive_index_at_589_nm": 1.52, "refractive_index_at_589_nm_by_polarisation": {"across c": 1.52, "along c": 1.54}, "birefringence_at_long_wavelengths": 0.023, "birefringence_at_589_nm": 0.024, "abbe_number": 68, "onset_of_direct_absorption_at_1_per_μm_eV": 9.39, "onset_above_band_gap_eV": 0.89, "onset_of_direct_absorption_at_10_per_μm_eV": 9.76, "direct_absorption_at_589_nm_per_μm": 0, "efficiency_of_an_ideal_solar_cell_0.5_μm_thick_by_direct_absorption_percent": 0.0}, "measured": ["Measured on CO2 (cubic): refractive index 1.4 (at 589 nm, solid CO2).", "Measured on CO2 (solid, Pa-3): refractive index 1.41 (at 589 nm)."], "structure": {"cell": {"a": 9.672, "c": 11.963}, "sites": [["C", "6b", 0, 0, 0], ["C", "18e", 0.253, 0, 0.25], ["O", "12c", 0, 0, 0.097], ["O", "36f", 0.0168, 0.4775, 0.8785]], "relaxed_in": "r²SCAN+rVV10", "starting_structure": "a calculated one from the Materials Project"}, "ground_state": {"method": "r²SCAN+rVV10", "program": "dft", "energy_above_hull_meV_per_atom": 10, "magnetic_order": "none"}, "notes_on_the_results": {"notes": ["Every transition is moved up by 1.22 eV, which makes the least direct gap 8.61 eV, as in HSE06. The band gap in HSE06 is 8.50 eV, and without phonons nothing is absorbed between the two.", "The transition across r²SCAN+rVV10's least direct gap, at Γ, is forbidden or nearly so: its Kane energy 2|p|²/m is under 0.01 eV. The first transition at that point whose mean Kane energy is 1 eV or more lies 1.24 eV higher.", "Direct absorption that is under 1 per μm, but can still matter in a thick piece, begins at the least direct gap of 8.61 eV.", "The polarisations' onsets lie close together: their spread, from where one reaches 1 per μm to where all do, is 0.04 eV.", "Up to 16 eV, the mean ε₂, smoothed by 0.1 eV, has a peak of 9.5 at 10.7 eV.", "The remaining notes are on the crystal's structure and ground state.", "The crystal lies 10 meV per atom above another structure of this formula, a measured one (COD 9007643) in space group Pa-3."]}, "run_times": {"this_property": ["HSE06 single point with band energies (24 atoms, 3×3×3 k-mesh, bands at 3 k-points): 19 s on 16 vCPUs (AMD EPYC).", "r²SCAN+rVV10 single point with independent-particle optics (24 atoms, 54 k-points, 144 bands, k·p interpolation between the k-points): 64 s on 4 vCPUs (Intel Xeon).", "r²SCAN+rVV10 single point with independent-particle optics (24 atoms, 54 k-points, 1 k-point for the optics, 53 empty bands): 31 s on 4 vCPUs (Intel Xeon).", "Together these used 11 vCPU-minutes."]}}